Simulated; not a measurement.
{"formula": "V2GeN", "space_group": "P6_3/mmc", "property": "phonon-limited electrical resistivity", "method": {"name": "An attempt at harmonic phonons and their coupling to the electrons by linear response in r²SCAN, without spin–orbit coupling, and then at the Boltzmann equation, whose result our own script scales to the converged plasma energy", "program": "dft", "known_error": "In our tests it gave 0.35 to 1.6 times the measured resistivities of 37 compounds, and typically 0.85 times."}, "notes": ["Spin fluctuations are left out, and if they are strong here they would add to the resistivity.", "The remaining notes are on the crystal's structure and ground state.", "r²SCAN can give a metal moments that are too large, or that the real one lacks, and can choose the wrong order."], "caution": "Some of these results are doubtful; see the notes after them.", "structure": {"cell": {"a": 3.001, "c": 12.208}, "sites": [["V", "4f", "1/3", "2/3", 0.5852], ["Ge", "2c", "1/3", "2/3", 0.25], ["N", "2a", 0, 0, 0]], "relaxed_in": "r²SCAN", "starting_structure": "a calculated one, made by putting other elements into a structure from the Materials Project or the Crystallography Open Database and relaxing it with the learned potential PET-OMat"}, "values": {"resistivity_300K_microohm_cm": null}, "ground_state": {"method": "r²SCAN", "program": "dft", "energy_above_hull_meV_per_atom": 48, "magnetic_order": "antiferromagnetic"}, "notes_on_the_results": {"notes": ["No value is given. The ground state has moments, which a run in PBEsol didn't keep, and this calculation is of the crystal without them.", "The run's numbers follow all the same. They may be far off.", "The DFT code relaxed the crystal again in r²SCAN, where its volume is 2.9% smaller. Linear response gave its harmonic phonons and their coupling to the electrons, on a mesh that stands for a supercell 12 Å wide. The electrons' smearing of 0.4 eV, with which the phonons were calculated, can hide a weak charge-density wave. For the sums over the Fermi surface, the phonons and their coupling were interpolated onto a much denser mesh.", "By the Boltzmann equation, phonons give a perfect crystal 38.3 μΩ cm at 300 K, as the inverse of its mean conductivity. It is 36.8 in the plane of a and b, and 41.7 along c.", "Carriers, in r²SCAN: a plasma energy of 5.08 eV, 0.93 states per eV per atom at the Fermi level, and a root mean square speed of 0.35 × 10⁶ m/s. The plasma energy is a root mean square over directions. It is 5.21 in the plane of a and b, and 4.83 along c. The density of states is averaged over much less than 0.1 eV, and a mean over that range differs from it.", "Scattering: λ = 0.84, and λ_tr = 0.99 with each collision counted by how much it turns the current. Half of λ_tr comes from phonons under 26.3 meV. The lifetime, by Drude's formula, is 4.94 fs.", "In μΩ cm, the resistivity is 1207 λ_tr over the square of the plasma energy in eV, times 0.87 for how fully 300 K excites the phonons, and times 0.95 for the rest: the current favours the states that scatter least, and the bands change within kT of the Fermi level. With only the temperature and the phonons' excitation changed, as in Ziman's formula, it rises by 0.417% per K at 300 K, and falls to 3.84 μΩ cm at 77 K, where that formula errs high. Half of the resistivity at 77 K comes from phonons under 18.5 meV.", "The mean free path, weighted by the current, is 2.35 nm. That is so short that a real crystal's resistivity would begin to saturate, below this value. A square wire 8 nm wide along a, the best of three directions at right angles, would have 45.5 μΩ cm, if its walls scatter every electron diffusely. Wires in other directions may differ: in our two tests on cubic metals, they gave up to 7% more in NiAl, and about twice as much in ReO₃.", "By Drude's formula, the resistivity is scaled from the plasma energy on the Fermi surface's mesh to the converged one. The mean free path isn't scaled, and its change with the mesh isn't given. With an eighth of the points on the mesh for the Fermi surface, the resistivity comes out within 1%, and the wire's differs by under 1%. The full mesh's density of states is within 3% of the converged one. The phonons' own mesh wasn't refined. At q = (0, 0, 0.5) and q = (0.5, 0, 0.5) in the reciprocal axes of the cell that is given, where a distortion would double the primitive cell, the phonons are merely interpolated, so an instability there could be missed."]}, "run_times": {"this_property": ["r²SCAN single point, 2 runs (8 atoms): 7 s (128 k-points) and 21 s (1,156 k-points) on 4 vCPUs (Intel Xeon).", "r²SCAN relaxation (8 atoms, 432 k-points, 5 steps): 19 s on 4 vCPUs (Intel Xeon).", "r²SCAN DFPT electron–phonon coupling with its ground state, Boltzmann resistivity and Eliashberg equations (8 atoms, 432 k-points, 16-point q-mesh, 8,192-point fine k- and q-mesh): 7.7 min on 60 vCPUs (Intel Xeon).", "Together these used 7.7 vCPU-hours."]}}